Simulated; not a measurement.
{"formula": "Mo5O14", "space_group": "P-1", "property": "relaxed structure and formation energy", "method": {"name": "r²SCAN+U (U = 2.7 eV on Mo)", "program": "dft", "known_error": "On oxides and halides with a U in our tests, it missed measured formation enthalpies by 0.03 eV per atom and volumes by 1% on average. Its competing phases and elements may have used any of our builds. Put on one zero, their energies agreed within 0.13 meV per atom in nine of ten, but about one magnetic run in fifty ended in another state."}, "notes": ["DFT took every step of the relaxation. No distortion of lower symmetry was looked for, except any that an order of spins or orbitals brings, so the crystal may be unstable against one.", "The hull is built from a list of measured and predicted phases of these elements, in the same method. Most of those were relaxed by a learned potential and then loosely by DFT, which in a few left the potential's cell as it was.", "The energies of the metals with a U, and of O₂, F₂ and Cl₂, each have a shift that is fitted to measured formation enthalpies.", "A label such as Mo1 counts that element's sites, in the structure's order.", "The formation energy is relative to Mo's fitted energy and O₂'s fitted energy.", "Its gap is called direct or indirect in the zone of the magnetic cell, which is twice as large as the crystal's primitive cell and folds its bands.", "The gap in r²SCAN+U may be too narrow, but a U on Mo or W can also open a gap in a crystal that is really a metal.", "r²SCAN+U can choose the wrong magnetic order, or give one to a crystal that really has none.", "With a U, an order of the d orbitals can distort a crystal far more than it really does."], "caution": "Some of these results are doubtful; see the notes after them.", "values": {"formation_energy_eV_per_atom": -1.921, "energy_above_hull_meV_per_atom": 6, "band_gap_eV": 0.65, "gap_is_direct": true, "least_direct_gap_eV": 0.65, "density_g_per_cm3": 4.09, "volume_Å3_per_atom": 15.03, "magnetic_order": "antiferromagnetic", "kind_of_order_is_decided_in_this_method": true, "net_moment_μB_per_formula_unit": 0.0, "dimensions_of_bonding": 3, "is_polar": false, "nearest_neighbours_Å": {"Mo–O": 1.74}, "neighbours": {"Mo1 and Mo10": "4 O at 1.75 to 1.78 Å [MoO₄ tetrahedron]", "Mo2, Mo4, Mo5, Mo6, Mo7 and Mo9": "6 O (3 at 1.74 to 1.80 and 3 at 2.09 to 2.17 Å) [MoO₆ octahedron, uneven bonds, angles 76 to 103°]", "Mo3": "6 O at 1.94 to 2.03 Å [MoO₆ octahedron]", "Mo8": "6 O at 1.77 to 2.09 Å [MoO₆ octahedron, uneven bonds, angles 83 to 99°]", "O1, O2, O3, O4, O5, O7, O8, O10, O11, O13, O17, O19, O21, O22, O23, O25, O26, O27 and O28": "2 Mo (1 at 1.74 to 1.77 and 1 at 2.00 to 2.17 Å) (154 to 176° apart)", "O6, O18 and O24": "2 Mo at 1.77 to 1.98 Å (164 to 175° apart)", "O9, O12, O14, O15, O16 and O20": "2 Mo (1 at 1.76 to 1.78 and 1 at 2.11 to 2.16 Å) (139 to 149° apart)"}, "shortest_distances_of_other_pairs_Å": {"Mo–Mo": 3.65}, "lowest_mixture_of_other_formulas": [{"formula": "Mo9O26", "space_group": "P2/c", "share_of_atoms": 0.921, "formation_energy_eV_per_atom": -1.916, "structure_is_from": "the Materials Project"}, {"formula": "MoO2", "space_group": "P4_2/mnm", "share_of_atoms": 0.079, "formation_energy_eV_per_atom": -2.052, "structure_is_from": "the Materials Project"}], "energy_above_that_mixture_meV_per_atom": 6}, "structure": {"cell": {"a": 5.479, "b": 6.744, "c": 30.921, "alpha": 91.07, "beta": 90.09, "gamma": 90.07}, "sites": [["Mo", "2i", 0.2261, 0.1998, 0.0349], ["Mo", "2i", 0.2318, 0.5462, 0.1306], ["Mo", "2i", 0.2403, 0.9087, 0.2255], ["Mo", "2i", 0.2423, 0.6273, 0.4179], ["Mo", "2i", 0.2471, 0.2774, 0.3188], ["Mo", "2i", 0.2572, 0.1258, 0.9178], ["Mo", "2i", 0.2592, 0.7723, 0.8194], ["Mo", "2i", 0.2618, 0.3958, 0.7278], ["Mo", "2i", 0.266, 0.0445, 0.6309], ["Mo", "2i", 0.2744, 0.6991, 0.5349], ["O", "2i", 0.0039, 0.0964, 0.197], ["O", "2i", 0.0136, 0.7495, 0.0951], ["O", "2i", 0.0171, 0.7888, 0.3996], ["O", "2i", 0.0199, 0.4349, 0.2986], ["O", "2i", 0.0355, 0.5873, 0.8566], ["O", "2i", 0.037, 0.2413, 0.7507], ["O", "2i", 0.0399, 0.8828, 0.6489], ["O", "2i", 0.0418, 0.5357, 0.5493], ["O", "2i", 0.0566, 0.9178, 0.9564], ["O", "2i", 0.2338, 0.4404, 0.3773], ["O", "2i", 0.2365, 0.7249, 0.1729], ["O", "2i", 0.2422, 0.4155, 0.0679], ["O", "2i", 0.2428, 0.0913, 0.2777], ["O", "2i", 0.2436, 0.765, 0.4798], ["O", "2i", 0.2573, 0.2647, 0.9797], ["O", "2i", 0.2578, 0.9143, 0.5681], ["O", "2i", 0.2617, 0.9397, 0.877], ["O", "2i", 0.2653, 0.5851, 0.7773], ["O", "2i", 0.2678, 0.2241, 0.6733], ["O", "2i", 0.443, 0.4181, 0.4563], ["O", "2i", 0.4582, 0.3821, 0.1486], ["O", "2i", 0.459, 0.0373, 0.0496], ["O", "2i", 0.4651, 0.0878, 0.3571], ["O", "2i", 0.4658, 0.7285, 0.2532], ["O", "2i", 0.4818, 0.2875, 0.8996], ["O", "2i", 0.4831, 0.9348, 0.799], ["O", "2i", 0.4839, 0.5932, 0.6955], ["O", "2i", 0.4869, 0.2488, 0.5951]], "relaxed_in": "r²SCAN+U (U = 2.7 eV on Mo)", "before_relaxation": {"source": "a calculated one from the Materials Project", "space_group": "P2_1/c", "cell": {"a": 6.855, "b": 5.569, "c": 32.124, "beta": 101.27}, "sites": [["Mo", "4e", 0.0445, 0.2341, 0.3195], ["Mo", "4e", 0.1638, 0.724, 0.465], ["Mo", "4e", 0.2085, 0.7382, 0.0817], ["Mo", "4e", 0.323, 0.2318, 0.2264], ["Mo", "4e", 0.4154, 0.7306, 0.3696], ["O", "4e", 0.0117, 0.0408, 0.5494], ["O", "4e", 0.0351, 0.057, 0.9558], ["O", "4e", 0.067, 0.7321, 0.1232], ["O", "4e", 0.1107, 0.5072, 0.6975], ["O", "4e", 0.1323, 0.5002, 0.2006], ["O", "4e", 0.1902, 0.231, 0.2782], ["O", "4e", 0.236, 0.5373, 0.8527], ["O", "4e", 0.2618, 0.0301, 0.856], ["O", "4e", 0.2845, 0.7453, 0.02], ["O", "4e", 0.3465, 0.7376, 0.432], ["O", "4e", 0.3529, 0.0047, 0.0957], ["O", "4e", 0.387, 0.5092, 0.0992], ["O", "4e", 0.4495, 0.2347, 0.1727], ["O", "4e", 0.4899, 0.5311, 0.7482]]}}, "notes_on_the_results": {"notes": ["The crystal's relaxation began in space group P2_1/c with 76 atoms in the primitive cell, and didn't keep that symmetry.", "Through its 4 to 6 O, each Mo shares corners with 4 to 6 Mo (Mo–O–Mo 139 to 176°).", "Started from a learned potential's guess instead, DFT relaxes the crystal into another form, which isn't clearly lower.", "Another structure of this formula, one from the Materials Project in space group P2_1/c, lies 6 meV per atom above the crystal.", "Occupations of the d shells' natural orbitals, out of 1 for each spin, with U = 2.7 eV on Mo: Mo5, majority 0.43, 0.42, 0.39 × 2, 0.35 and minority 0.42, 0.39 × 2, 0.38, 0.33; Mo7, majority 0.44, 0.43, 0.41, 0.38 × 2 and minority 0.42, 0.41, 0.38, 0.37, 0.31; Mo10, 0.40 × 2, 0.39, 0.38 × 2 in both spins; Mo1, 0.40 × 2, 0.39, 0.38 × 2 in both spins. Other sites are left out.", "The electrons with a U may settle in several states, and this is the lowest that a search found in this cell. The orbitals with a U have less symmetry than the starting structure, and the atoms were free to follow."]}, "run_times": {"relaxation_and_ground_state": ["The learned potential PET-MAD, first guess at the structure, which DFT may not use (76 atoms): 40 s on 4 vCPUs (AMD EPYC).", "r²SCAN+U single point, 98 runs: from 20 s (76 atoms, 24 k-points, light settings) to 9.3 min (76 atoms, 84 k-points, spin-polarised) on 16 vCPUs, summing to 3.0 h.", "r²SCAN+U search for the lowest filling of the orbitals, 6 runs (spin-polarised, light settings): from 3.3 min (152 atoms, 4 k-points) to 45 min (76 atoms, 9 k-points) on 16 vCPUs (AMD EPYC), summing to 2.1 h.", "r²SCAN+U relaxation, 18 runs: from 1.9 min (76 atoms, 36 k-points, 8 steps) to 19 min (152 atoms, 24 k-points, spin-polarised, 11 steps) on 16 vCPUs (AMD EPYC), summing to 2.2 h.", "r²SCAN+U relaxation, 2 runs (152 atoms, spin-polarised): 12 min (56 k-points, 9 steps) and 14 min (48 k-points, 8 steps) on 32 vCPUs (AMD EPYC).", "r²SCAN+U single point (152 atoms, 12 k-points, spin-polarised, light settings): 12 min on 16 vCPUs (AMD EPYC).", "r²SCAN+U single point with band energies, 3 runs (152 atoms, 24 k-points, spin-polarised): from 7.5 min (bands at 15 k-points) to 13 min (bands at 53 k-points) on 16 vCPUs (AMD EPYC), summing to 33 min.", "Together these used 142 vCPU-hours."]}}